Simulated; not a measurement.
{"formula": "ScZr4Ni5Sn5", "space_group": "R3m", "property": "relaxed structure and formation energy", "method": {"name": "r²SCAN", "program": "dft", "known_error": "On alloys and other crystals with few anions or none in our tests, it missed measured formation enthalpies by 0.05 eV per atom and volumes by 1.5% on average. Its competing phases and elements may have used any of our builds. Put on one zero, their energies agreed within 0.13 meV per atom in nine of ten, but about one magnetic run in fifty ended in another state."}, "notes": ["A learned potential took the relaxation's first steps, and DFT finished it. No distortion of lower symmetry was looked for, except any that an order of spins or orbitals brings, so the crystal may be unstable against one.", "The values with spin–orbit coupling rest on a further run, with no atom moved. All the others leave it out.", "The hull is built from a list of measured and predicted phases of these elements, in the same method. Most of those were relaxed by a learned potential and then loosely by DFT, which in a few left the potential's cell as it was.", "In our tests the cohesive energies of 22 transition metals missed by 0.4 eV per atom on average, and a compound carries its elements' errors in proportion.", "The states at the Fermi level are averaged over about 0.1 eV.", "A label such as Zr1 counts that element's sites, in the structure's order.", "Our list of phases has no other structure of this formula, so none was compared.", "The relaxed crystal is itself among the listed phases, one from the Materials Project.", "r²SCAN puts grey tin, the reference for Sn, about 0.1 eV per atom too far below white tin, the metal (against the real difference in Mehl et al., arXiv:2010.07168). So a metal's formation energy can be about 0.1 eV too high for each Sn atom, as our fit to measured intermetallics also finds, with a wide scatter. That changes its energy above the hull only where elemental Sn is a competing phase."], "structure": {"cell": {"a": 4.325, "c": 53.046}, "sites": [["Sc", "3a", 0, 0, 0], ["Zr", "3a", 0, 0, 0.1993], ["Zr", "3a", 0, 0, 0.3993], ["Zr", "3a", 0, 0, 0.5991], ["Zr", "3a", 0, 0, 0.7994], ["Ni", "3a", 0, 0, 0.0501], ["Ni", "3a", 0, 0, 0.2493], ["Ni", "3a", 0, 0, 0.4497], ["Ni", "3a", 0, 0, 0.6486], ["Ni", "3a", 0, 0, 0.8494], ["Sn", "3a", 0, 0, 0.0997], ["Sn", "3a", 0, 0, 0.2995], ["Sn", "3a", 0, 0, 0.4995], ["Sn", "3a", 0, 0, 0.6992], ["Sn", "3a", 0, 0, 0.8993]], "relaxed_in": "r²SCAN", "before_relaxation": {"source": "a calculated one from the Materials Project", "space_group": "R3m", "cell": {"a": 4.38, "c": 53.563}, "sites": [["Sc", "3a", 0, 0, 0], ["Zr", "3a", 0, 0, 0.1996], ["Zr", "3a", 0, 0, 0.3994], ["Zr", "3a", 0, 0, 0.5996], ["Zr", "3a", 0, 0, 0.7995], ["Ni", "3a", 0, 0, 0.0501], ["Ni", "3a", 0, 0, 0.2496], ["Ni", "3a", 0, 0, 0.4498], ["Ni", "3a", 0, 0, 0.6492], ["Ni", "3a", 0, 0, 0.8497], ["Sn", "3a", 0, 0, 0.0998], ["Sn", "3a", 0, 0, 0.2999], ["Sn", "3a", 0, 0, 0.4998], ["Sn", "3a", 0, 0, 0.6996], ["Sn", "3a", 0, 0, 0.8997]]}}, "values": {"formation_energy_eV_per_atom": -0.727, "energy_above_hull_meV_per_atom": 5, "cohesive_energy_eV_per_atom": 5.15, "band_gap_eV": 0.0, "states_at_fermi_level_per_eV_per_atom": 0.3, "unenhanced_sommerfeld_coefficient_mJ_per_K2_per_mol_of_atoms": 0.72, "density_g_per_cm3": 7.52, "volume_Å3_per_atom": 19.1, "magnetic_order": "none", "formation_energy_with_spin_orbit_eV_per_atom": -0.728, "band_gap_with_spin_orbit_eV": 0.0, "states_at_fermi_level_with_spin_orbit_per_eV_per_atom": 0.3, "dimensions_of_bonding": 3, "is_polar": true, "nearest_neighbours_Å": {"Ni–Sn": 2.63, "Zr–Ni": 2.63, "Sc–Ni": 2.66}, "neighbours": {"Sc": "4 Ni (1 at 2.66 and 3 at 2.67 Å) and 6 Sn (3 at 3.04 and 3 at 3.08 Å)", "Zr1, Zr2, Zr3 and Zr4": "4 Ni at 2.63 to 2.67 Å and 6 Sn at 3.05 to 3.07 Å", "Ni1": "4 Sn (1 at 2.63 and 3 at 2.67 Å), 3 Zr at 2.64 Å and 1 Sc at 2.66 Å", "Ni2, Ni3 and Ni5": "4 Zr at 2.64 to 2.67 Å and 4 Sn at 2.64 to 2.66 Å", "Ni4": "1 Zr at 2.63 Å, 4 Sn (3 at 2.64 and 1 at 2.68 Å) and 3 Sc at 2.67 Å", "Sn1, Sn3 and Sn5": "4 Ni at 2.63 to 2.65 Å and 6 Zr at 3.05 to 3.07 Å", "Sn2": "4 Ni (3 at 2.64 and 1 at 2.66 Å), 3 Zr at 3.07 Å and 3 Sc at 3.08 Å", "Sn4": "4 Ni (3 at 2.67 and 1 at 2.68 Å), 3 Sc at 3.04 Å and 3 Zr at 3.06 Å"}, "lowest_mixture_of_other_formulas": [{"formula": "ZrNiSn", "space_group": "F-43m", "share_of_atoms": 0.8, "formation_energy_eV_per_atom": -0.754, "structure_is_from": "the Materials Project"}, {"formula": "ScNiSn", "space_group": "Pnma", "share_of_atoms": 0.2, "formation_energy_eV_per_atom": -0.647, "structure_is_from": "the Materials Project"}], "energy_above_that_mixture_meV_per_atom": 5}, "notes_on_the_results": {"notes": ["The formation energy is relative to hcp Sc (ferromagnetic in r²SCAN, unlike the real metal; the moments lower that metal by about 40 meV per Sc atom), ω-Zr (lower in r²SCAN than its usual form), ferromagnetic fcc Ni and grey Sn.", "No lower state came from starting with parallel spins."]}, "run_times": {"relaxation_and_ground_state": ["The learned potential PET-OMat, first guess at the structure, which DFT may not use (15 atoms): 12 s on 4 vCPUs (AMD EPYC).", "r²SCAN single point, 4 runs (15 atoms): from 26 s (128 k-points, light settings) to 62 s (128 k-points, spin-polarised, light settings) on 4 vCPUs (Intel Xeon), summing to 3.1 min.", "r²SCAN single point (15 atoms, 361 k-points): 16 s on 16 vCPUs (Intel Xeon).", "r²SCAN relaxation (15 atoms, 169 k-points, 5 steps): 15 s on 16 vCPUs (AMD EPYC).", "r²SCAN single point with band energies (15 atoms, 196 k-points, bands at 88 k-points): 20 s on 16 vCPUs (Intel Xeon).", "r²SCAN single point with density of states (15 atoms, 100 k-points, 800-point k-mesh for the density of states): 22 s on 16 vCPUs (Intel Xeon).", "r²SCAN+SOC single point with density of states (15 atoms, 100 k-points, 800-point k-mesh for the density of states): 46 s on 16 vCPUs (Intel Xeon).", "Together these used 45 vCPU-minutes."]}}